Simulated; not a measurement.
{"subject": "Segregation of B as an interstitial to the coincidence interface of RuAl(110) with N-terminated TiN(111)", "series": ["Guests as interstitials at the coincidence interface of RuAl(110) with N-terminated TiN(111), in which the guest changes", "B as an interstitial at the interfaces of RuAl (CsCl type), in which the other material or the faces that meet changes"], "method": "Plane-wave PAW r²SCAN, at a cutoff of 510 eV, with no spin–orbit coupling, zero-point energy or entropy. The periodic cell has 303 sites and one guest for every 1.64 nm² of the interface, 8.9 Å from its images. Its size is fixed, and its second interface, whose atoms are held, is 12.1 Å away across the RuAl. The learned potential PET-MAD proposed forms at the interface from 66 starts. r²SCAN relaxed 7 of those forms, mostly the likeliest to be lowest. The perfect crystal, in a cell of 128 sites, was searched likewise. Throughout, the perfect crystal included, the guest is an added atom. It may prefer another sort of site, which isn't compared here. A guest beside a vacancy wasn't tried, and a large one may lie lower there. Nor was it tried on the sites of the TiN or inside that, where it may lie lower. Relaxations ran to 0.015 eV/Å, looser than the program's default, on 3 k-points with a Gaussian smearing of 0.25 eV. Each energy is a single point on 18 k-points, at a smearing of 0.15 eV, with a search for lower electronic states, extrapolated to no smearing. In those the program solves a few k-points and interpolates to the rest, which isn't its default, and the search's trials take a coarser mesh. The other cells' meshes are about as dense. The other methods are such single points on r²SCAN's lowest structures, scaled to their own volume of RuAl: PBEsol (480 eV, lengths × 0.9975) and RPBE (480 eV, lengths × 1.0131). Neighbours are an element's atoms up to 1.25 times as far as its nearest. A segregation energy is a form's energy less that of the guest's lowest form in the perfect crystal, so a negative one means that the interface binds it. Whether the guest would dissolve or precipitate isn't tested.", "known_errors": "In our tests on 6 cases at interfaces, twice the area moved the lowest segregation energy by 0.04 eV on average (8% of the mean size, and at most 0.11 eV), and the change in the work of separation by 0.07 eV on average (8% of the mean size, and at most 0.18 eV). Harder searches on other potentials found a form over 0.05 eV lower, in the bulk or at the interface, in none of 20 random cases, and on the faces in 4 of 20. None of those tests had a compound wire or SiO2. An added guest in a conducting compound has many forms. ", "lab_check": "Too few measurements could be compared to pass or fail our segregation energies at interfaces. Against the only one, a loosely measured enthalpy at Al's interface with Al₂O₃, r²SCAN bound the guest too weakly, by 57% of the measured size.", "clean_interface": {"method": "r²SCAN", "surface_cells_of_wire_and_partner": [13, 21], "angle_between_their_shortest_lattice_vectors_deg": 11.3, "wire_strain_percent": 0, "partner_principal_strains_percent": [1.7, -1.2], "wire_thickness_A": 12.1, "partner_thickness_A": 8.9, "wire_atoms_in_a_full_layer": 26, "wire_atoms_added_at_the_interface": 0, "wires_outer_layers": [{"atoms": 26, "spacing_from_the_partners_first_layer_A": 1.68}], "pairs_across_the_interface": {"Al-N": {"shortest_A": 1.88, "within_2.3_A": {"pairs_per_nm2": 9.2, "mean_A": 2.01}}, "Al-Ti": {"shortest_A": 2.77, "within_3.37_A": {"pairs_per_nm2": 12.8, "mean_A": 3.13}}, "Ru-N": {"shortest_A": 1.94, "within_2.6_A": {"pairs_per_nm2": 14.1, "mean_A": 2.15}}, "Ru-Ti": {"shortest_A": 2.65, "within_3.67_A": {"pairs_per_nm2": 20.2, "mean_A": 3.22}}}, "work_of_separation_J_m2": 2.64, "work_of_parting_one_layer_within_the_wire_J_m2": 4.56, "found_by": "learned potentials' searches over translations and the number of the wire's formula units, with the lowest forms relaxed in r²SCAN. The orientation and termination were chosen, and the interface was kept sharp."}, "in_the_perfect_crystal": [{"form": "interstitial", "r²SCAN": {"nearest_site_of_the_clean_cell_A": 1.49, "guest_to_neighbours_A": {"Al": [1.97, 1.97], "Ru": [2.04, 2.04, 2.04, 2.04]}, "guest_Voronoi_volume_A3": 8.2, "largest_move_of_the_host_A": 0.48, "guest_Bader_charge_e": -1.06}}], "at_the_interface": [{"form": "interstitial, 0.6 Å from the plane, towards the TiN", "such_places_per_nm2": 0.61, "r²SCAN": {"nearest_site_of_the_clean_cell_A": 1.74, "guest_to_neighbours_A": {"N": [1.54, 1.57, 1.57]}, "guest_Voronoi_volume_A3": 6.7, "largest_move_of_the_host_A": 0.28, "guest_Bader_charge_e": 1.62, "segregation_energy_eV": -0.81}}, {"form": "interstitial, 0.3 Å from the plane, towards the TiN", "such_places_per_nm2": 0.61, "r²SCAN": {"nearest_site_of_the_clean_cell_A": 1.55, "guest_to_neighbours_A": {"N": [1.49, 1.55]}, "guest_Voronoi_volume_A3": 7.1, "largest_move_of_the_host_A": 0.22, "guest_Bader_charge_e": 1.31, "segregation_energy_eV": -0.48}}, {"form": "interstitial, 1.8 Å from the plane", "such_places_per_nm2": 0.61, "r²SCAN": {"nearest_site_of_the_clean_cell_A": 1.45, "guest_to_neighbours_A": {"Ru": [2.02, 2.03, 2.08, 2.1], "Al": [2.03, 2.06]}, "guest_Voronoi_volume_A3": 8.8, "largest_move_of_the_host_A": 0.64, "guest_Bader_charge_e": -0.92, "segregation_energy_eV": -0.44}}, {"form": "interstitial, 0.6 Å from the plane, towards the TiN", "such_places_per_nm2": 0.61, "r²SCAN": {"nearest_site_of_the_clean_cell_A": 1.63, "guest_to_neighbours_A": {"N": [1.53, 1.54, 1.58]}, "guest_Voronoi_volume_A3": 6.6, "largest_move_of_the_host_A": 0.4, "guest_Bader_charge_e": 1.59, "segregation_energy_eV": -0.41}}, {"form": "interstitial, 0.6 Å from the plane, towards the TiN", "such_places_per_nm2": 0.61, "r²SCAN": {"nearest_site_of_the_clean_cell_A": 1.74, "guest_to_neighbours_A": {"N": [1.53, 1.55, 1.57]}, "guest_Voronoi_volume_A3": 6.7, "largest_move_of_the_host_A": 0.35, "guest_Bader_charge_e": 1.63, "segregation_energy_eV": -0.38}}, {"form": "interstitial, 1.8 Å from the plane", "such_places_per_nm2": 0.61, "r²SCAN": {"nearest_site_of_the_clean_cell_A": 1.42, "guest_to_neighbours_A": {"Ru": [2.02, 2.04, 2.08, 2.09], "Al": [2.02, 2.05]}, "guest_Voronoi_volume_A3": 8.7, "largest_move_of_the_host_A": 0.68, "guest_Bader_charge_e": -0.93, "segregation_energy_eV": -0.14}}], "lowest_form": {"segregation_energy_eV": {"r²SCAN": -0.81, "PBEsol": -1.23, "RPBE": -0.88}, "agreement": "The methods agree on the sign. In r²SCAN, PBEsol and RPBE the interface binds the guest. They span 0.42 eV, or 34% of the largest."}, "cohesion": {"method": "The cell is parted between its two materials by 13 Å of vacuum, with a dipole correction, and relaxed. The change in the work of separation is the guest's energy on the faces less that in its lowest form at the interface (Rice and Wang's measure), so a positive one strengthens it and a negative one embrittles it. This is ideal brittle parting, with no plasticity, and it matters only as far as the guest gathers there. r²SCAN relaxed 5 of the potential's forms on the faces. The two materials stay joined at the cell's second interface.", "lab_check": "This sort missed its lab check, of the sign of a guest's effect on adhesion. With the guest in the lowest form that counted on either face, r²SCAN (in some cases r²SCAN+rVV10) had the right sign in 12 of 13 cases where it lowers a measured adhesion, and in 6 of 11 where it raises one (3 of 11 before we found values on oxides' faces unsound, and stopped counting them). With the guest kept on the wire's face those were 9 of 13 and 9 of 11. Most of the measurements are loose, and a bare face can be far more reactive than a real one.", "doubts": ["Some of these results are doubtful; see the notes after them."], "with_the_guest_on_the_face_of_the_wire": {"form": "added, 1.2 Å beyond the outermost plane of the face of RuAl", "r²SCAN": {"guest_to_neighbours_A": {"Ru": [1.93, 1.93], "Al": [2.42, 2.42]}, "largest_move_of_the_host_A": 0.07, "guest_Bader_charge_e": -0.23, "change_in_work_function_eV": 0.09, "segregation_energy_eV": -1.1}, "change_in_work_of_separation_eV_per_guest": {"r²SCAN": -0.29, "PBEsol": 0.14, "RPBE": -0.11}, "at_this_coverage": {"r²SCAN": {"J_m2": -0.03, "percent_of_the_clean_work": -1.1}}, "agreement": "The methods disagree on the sign. In r²SCAN and RPBE it lowers the work of this parting, which isn't the easiest. In PBEsol it raises the work of this parting, which isn't the easiest. They span 0.43 eV, or 148% of the largest."}, "with_the_guest_on_the_face_of_the_other_material": {"form": "added, 0.3 Å beyond the outermost plane of the face of TiN", "r²SCAN": {"guest_to_neighbours_A": {"N": [1.49, 1.49, 1.5]}, "largest_move_of_the_host_A": 0.32, "guest_Bader_charge_e": 2.2, "change_in_work_function_eV": -0.42, "segregation_energy_eV": -2.77}, "change_in_work_of_separation_eV_per_guest": {"r²SCAN": -1.95, "PBEsol": -2.12, "RPBE": -1.67}, "at_this_coverage": {"r²SCAN": {"J_m2": -0.19, "percent_of_the_clean_work": -7.2}}, "agreement": "The methods agree on the sign. In r²SCAN, PBEsol and RPBE it lowers the work of separation of the interface. They span 0.45 eV, or 21% of the largest."}, "notes_on_the_results": {"doubts": ["In r²SCAN, on the faces, the cell without the guest is magnetic, which may be an artefact."]}}, "structure": {"about": "The lowest form at the interface, relaxed in r²SCAN, in Å, from the guest outwards. The interface is normal to z.", "cell": [[-2.983, 8.436, 0.0], [-17.896, -4.218, 0.0], [0.043, -0.632, 20.997]], "atoms": "B 0.00 0.00 0.00; N 0.28 1.46 0.40; N 1.14 -0.99 0.43; N -1.46 -0.44 0.39; Ru -1.34 -0.50 -1.63; Al 0.24 1.70 -1.54; Ru 1.67 -0.56 -1.51; Ti -0.38 -1.67 1.62; Ti 1.73 0.62 1.56; Ti -1.44 1.24 1.56; N -0.05 0.04 2.77; Al 0.18 -2.60 -1.43; N -0.70 -3.22 0.28; N 3.22 1.10 0.40; N -2.54 2.30 0.28; Al -2.77 1.61 -1.49; Ti 0.54 3.38 1.15; Ti -3.31 -0.95 1.28; Al 0.27 -0.50 -3.63; Ti 2.61 -2.17 1.47; Al 3.27 1.53 -1.47; N 0.95 -2.78 2.71; N -2.07 -2.18 2.63; N 1.93 2.29 2.70; N 2.95 -0.54 2.72; N -1.03 2.90 2.65; Ru -1.28 1.61 -3.51; N -3.05 0.65 2.65; Al -2.79 -2.58 -1.53; Ru -1.31 3.71 -1.33; Ru 1.75 1.59 -3.49; Ti 0.29 1.70 3.93; Ti 1.27 -1.07 3.97; Ti -1.72 -0.46 3.92; N 2.24 -3.72 0.34; Al 3.24 -2.65 -1.29; Ru 1.83 3.70 -1.49; Ru -4.21 -0.50 -1.46; Ru -1.25 -2.61 -3.50; N 4.21 -1.72 0.32; N 2.21 3.99 0.42; N -3.71 -2.70 0.19; Ti 0.61 -4.42 1.29; Al -2.82 -0.49 -3.67; Ti -2.35 -3.83 1.23; N -4.66 0.20 0.34; Ru 1.75 -2.62 -3.45; Ti 3.55 2.83 1.31; Ti 4.60 0.00 1.36; Al 3.28 -0.52 -3.55; Ti -4.37 1.81 1.40; Ru 4.75 -0.56 -1.37; Ru -1.34 -4.63 -1.25; Al 0.20 3.70 -3.54; Ti -0.72 -3.34 3.86; Ti 3.32 1.13 3.91; Ti -2.72 2.33 3.86; N -0.38 -1.60 5.10; N 1.61 0.60 5.16; N -1.39 1.17 5.13; Ru -4.27 1.65 -3.45; N 3.91 -3.36 2.66; Al -2.76 3.72 -3.51; Ru -1.26 -0.51 -5.66; N 4.92 1.66 2.67; Al 0.24 1.59 -5.61; N -5.03 -1.53 2.57; Ti -3.69 -2.70 3.75; Ti 2.26 -3.89 3.85; Ru 1.76 -0.52 -5.64; N -4.04 3.49 2.59; Ti 2.25 3.94 3.88; Ti 4.26 -1.64 3.90; Ti -4.70 0.13 3.80; Al -5.72 1.57 -1.40; Ru 4.74 1.59 -3.50; Al 3.25 3.70 -3.61; Ru -4.27 -2.63 -3.49; N -3.39 -1.01 5.02; N 0.61 3.40 5.10; N 2.62 -2.24 5.11; Ru 4.76 3.66 -1.43; N 5.23 3.27 0.42; Al 0.26 -2.62 -5.60; N 6.21 0.51 0.12; Ti -5.34 -3.18 1.34; N -5.69 2.85 0.12; Ti 5.54 -2.81 1.46; Ru 4.70 -2.65 -3.45; Ru -4.31 -4.64 -1.19; Al -2.76 1.60 -5.61; Ti -0.09 0.05 6.46; N -4.04 -4.36 2.55; Al -2.75 -4.71 -3.51; Ti -6.35 -0.38 1.28; Al -5.79 -2.58 -1.48; N 3.92 4.48 2.66; N 5.91 -1.13 2.63; Al 6.20 1.58 -1.49; Al 3.24 1.60 -5.61; N -6.03 1.28 2.59; N -2.40 -3.81 5.01; N 0.61 -4.44 5.07; Al -5.77 -0.50 -3.51; Al -2.76 -2.61 -5.61; Ru -1.25 3.71 -5.62; N 3.60 2.83 5.11; N 4.60 0.01 5.11; N -4.39 1.78 5.06; Al 6.26 -2.66 -1.45; Ru 1.73 3.71 -5.63; Al 3.24 -2.63 -5.60; Ti -1.05 2.86 6.29; N -6.67 -2.07 0.22; Ti 2.91 -0.57 6.35; Ti 0.94 -2.80 6.37; Ti -2.07 -2.19 6.34; Ti 1.97 2.27 6.35; Ti 6.56 2.20 1.39; Ru -4.28 -0.50 -5.65; Ti -3.08 0.66 6.40; Al 6.21 -0.52 -3.52; Ru -7.18 -0.53 -1.34; Ti 5.25 3.35 3.88; Ru 4.73 -0.52 -5.62; Ti 6.26 0.52 3.86; Ti -5.71 2.95 3.81; N 7.19 -2.26 0.23; Ti 5.53 5.00 1.33; N -5.77 -4.91 0.22; N -1.74 -0.52 7.44; N 1.30 -1.07 7.51; Ti 7.57 -0.62 1.40; Al 0.25 -0.51 -7.73; N -7.73 0.77 0.23; N 0.27 1.81 7.56; Ru 7.71 -0.58 -1.25; Ti -7.38 2.39 1.33; Ru -4.23 3.72 -5.61; Ru -1.25 1.60 -7.73; Ti -6.71 -2.11 3.79; N -0.73 -3.29 7.27; N -5.38 -3.23 4.99; N 5.58 -2.83 5.08; Ru 1.74 1.60 -7.72; Al 6.24 3.71 -3.53; Ti -1.08 -4.96 6.29; N -6.37 -0.40 5.00; Ru -7.22 1.63 -3.42; Al -5.74 1.61 -5.58; Ti -5.06 -1.57 6.21; Ti 4.92 1.67 6.32; Al -5.72 -4.72 -3.52; Ru -1.25 -2.62 -7.70; Ru 4.73 3.71 -5.63; Al -2.77 -0.51 -7.75; Ti 3.93 -3.39 6.41; N 3.33 1.14 7.48; N -2.83 2.34 7.44; Ru 1.76 -2.62 -7.71; N 6.90 3.87 2.63; N 7.88 1.05 2.63; N -7.02 -3.77 2.59; Al 3.26 -0.51 -7.73; Al -5.76 -2.62 -5.59; Ti -5.74 -4.88 3.81; Ru -7.25 -2.64 -3.44; Ru -4.24 -4.72 -5.60; N -8.02 -0.93 2.60; Ti 7.24 -2.27 3.85; Al 6.23 1.60 -5.58; Al 0.25 3.70 -7.74; Ru 7.72 1.59 -3.41; N -3.73 -2.64 7.28; N 6.57 2.22 5.09; Ti -7.68 0.73 3.80; Al 6.24 5.78 -1.48; Ti -4.06 -4.35 6.28; N 2.25 -3.98 7.35; N 8.25 2.62 0.31; Ru 7.71 3.74 -1.33; Ti 5.91 -1.15 6.28; N 2.31 3.90 7.46; N -4.72 -0.01 7.35; Ru -7.20 -4.80 -1.29; Al 6.20 -2.63 -5.60; N 4.25 -1.69 7.47; Ti 3.97 4.50 6.40; Ru 7.71 -2.62 -3.47; Ti -8.35 -2.61 1.41; Ti -6.01 1.26 6.43; Al -8.65 1.55 -1.41; Ru -4.24 1.60 -7.71; Al -2.73 3.71 -7.74; N 7.18 5.45 0.21; Ru -1.11 0.88 8.94; N 5.58 5.03 5.06; Ru 1.85 0.88 8.88; N 7.58 -0.59 5.06; Ru -7.23 -0.50 -5.58; Al 3.22 3.70 -7.73; Ru 4.73 1.60 -7.70; Ru -4.26 -2.61 -7.71; N -7.36 2.40 5.00; N 9.23 0.02 0.13; Ti -7.36 -5.44 1.37; Al 0.33 -1.19 9.22; Al 9.14 1.59 -1.33; Al -8.71 -0.50 -3.46; N 8.89 -1.76 2.60; Ru 4.73 -2.63 -7.74; Al -2.74 -4.72 -7.72; Ti 8.22 2.72 3.83; N -2.76 -5.42 7.27; Ti -9.39 0.17 1.29; Ru 7.69 -0.51 -5.61; N -9.01 1.85 2.58; Al -2.66 -1.16 9.11; Al 0.29 3.11 9.08; Al -5.75 -0.51 -7.75; N 5.29 3.44 7.48; Ru -1.14 -3.26 9.17; N 6.22 0.44 7.57; Al 3.34 -1.18 9.16; Al 9.16 -0.51 -3.53; Ru 1.79 -3.24 9.14; Ti 7.23 5.55 3.82; Ru -1.26 -0.52 -9.84; Al 6.22 -0.51 -7.73; Al 0.25 1.58 -9.81; Ti 9.20 -0.06 3.83; Ru -4.12 0.96 9.03; Ru 1.77 -0.49 -9.83; Al -2.66 3.10 9.18; Al 0.27 -2.62 -9.74; N -8.35 -2.63 5.05; Ti 7.88 1.07 6.29; Al 3.22 3.12 9.10; N -6.68 -2.03 7.38; Al 6.20 5.82 -5.59; Ti -7.03 -3.75 6.33; Ti -8.00 -0.95 6.23; Ti 6.94 3.90 6.36; Ru 4.75 1.04 8.98; Ru 7.71 3.71 -5.58; Ru -7.23 -4.73 -5.61; Al -2.72 1.59 -9.81; N -7.35 -5.42 5.03; Al 3.22 1.60 -9.79; N -5.68 -4.84 7.33; Al -8.70 1.61 -5.58; Al -2.77 -2.62 -9.75; Ru -4.14 -3.21 9.13; N 7.20 -2.16 7.38; Al 6.22 3.71 -7.71; N -7.66 0.67 7.27; Ru -1.21 3.68 -9.87; N -9.34 0.20 5.03; Ru -7.21 1.60 -7.69; Al 3.27 -2.62 -9.81; Al -8.72 -2.62 -5.58; Al -5.72 -1.10 8.95; Ru 4.74 -3.23 9.03; Ru 1.74 3.68 -9.90; Al -5.73 -4.73 -7.71; Ru 4.70 5.81 -7.72; Ru -4.26 -0.51 -9.89; Ru -10.18 1.63 -3.46; Ru -7.23 -2.61 -7.70; Al -2.70 -5.37 9.15; Ru 4.75 -0.48 -9.87; Ru 7.70 1.60 -7.70; Ti 8.90 -1.74 6.30; Al 6.30 -1.13 9.02; Ti -8.96 1.87 6.39; Ru -4.22 3.71 -9.85; Ru 4.75 5.15 9.02; Al -5.68 1.61 -9.79; N 8.26 2.72 7.45; Ru 4.71 3.68 -9.85; Al 6.23 3.11 9.18; Al -8.70 -0.50 -7.71; Al -5.77 -2.61 -9.80; N 7.25 5.62 7.27; Al 6.24 1.60 -9.78; Ru -4.24 -4.73 -9.84; Ru -7.27 0.97 9.18; Ru 7.74 1.04 8.94; N 9.23 -0.05 7.57; Al 6.22 -2.63 -9.85; Al 9.16 -0.51 -7.72; Ru -7.23 -3.21 9.05; Al -5.73 -5.30 9.18; Ru -7.20 -0.48 -9.88; Ru 7.68 5.81 -7.68; Ru 7.68 -0.50 -9.90; Al -8.72 -1.10 9.14; Al 6.18 5.82 -9.78; Ru 7.69 3.71 -9.83; Ru 7.69 5.23 9.12; Ru -7.24 -4.72 -9.81; Al 9.24 -1.13 9.18; Al -8.74 1.61 -9.71; Al 9.18 1.61 -9.78"}, "run_times": ["relaxations with the learned potential PET-MAD, which propose the guest's sites, 4 runs (128 to 303 atoms): 141 to 626 s each on 16 vCPUs (AMD EPYC, Intel Xeon).", "r²SCAN relaxation, 3 runs (128 to 129 atoms): 128 to 289 s each on 8 vCPUs (AMD EPYC).", "r²SCAN single point, with a search for lower electronic states, in the DFT code, 2 runs (128 to 303 atoms): 37 to 233 s each on one H200.", "r²SCAN single point, with a search for lower electronic states, in the DFT code (129 atoms): 337 s on 16 vCPUs (AMD EPYC).", "PBEsol stresses of the perfect crystal, for its lattice, in the DFT code (2 atoms): 5 s on 16 vCPUs (AMD EPYC).", "PBEsol single point, with a search for lower electronic states, in the DFT code (129 atoms): 134 s on 16 vCPUs (AMD EPYC).", "PBEsol single point, with a search for lower electronic states, in the DFT code, 3 runs (128 to 303 atoms): 22 to 68 s each on one H200.", "RPBE stresses of the perfect crystal, for its lattice, in the DFT code (2 atoms): 5 s on 16 vCPUs (AMD EPYC).", "RPBE single point, with a search for lower electronic states, in the DFT code (129 atoms): 209 s on 16 vCPUs (AMD EPYC).", "RPBE single point, with a search for lower electronic states, in the DFT code, 5 runs (128 to 304 atoms): 24 to 69 s each on one H100.", "r²SCAN relaxation, 11 runs (303 to 304 atoms): 322 to 1,516 s each on 16 vCPUs (AMD EPYC, Intel Xeon).", "r²SCAN single point, with a search for lower electronic states, in the DFT code (303 atoms): 1,248 s on 32 vCPUs (AMD EPYC).", "r²SCAN single point, with a search for lower electronic states, in the DFT code, 9 runs (304 atoms): 76 to 220 s each on one H100.", "PBEsol single point, with a search for lower electronic states, in the DFT code, 4 runs (304 atoms): 37 to 75 s each on one H100.", "RPBE single point, with a search for lower electronic states, in the DFT code, 2 runs (303 atoms): 43 to 70 s each on one H200.", "r²SCAN relaxation (303 atoms): 37 s on one H200.", "r²SCAN relaxation, 6 runs (303 to 304 atoms): 23 to 63 s each on one H100."]}